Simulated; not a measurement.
{"formula": "CsPbInSe3", "space_group": "Cmcm", "property": "relaxed structure and formation energy", "method": {"name": "r²SCAN+rVV10", "program": "dft"}, "notes": ["A learned potential took the relaxation's first steps, and DFT finished it. No distortion of lower symmetry was looked for, except any that an order of spins or orbitals brings, so the crystal may be unstable against one.", "The values with spin–orbit coupling rest on a further run, with no atom moved. All the others leave it out. In our tests on four compounds of Pb, formation energies lay 0.12 eV per atom below measured enthalpies on average without the coupling, and 0.03 below with it.", "The hull is built from a list of measured and predicted phases of these elements, in the same method. Most of those were relaxed by a learned potential and then loosely by DFT, which in a few left the potential's cell as it was.", "Without spin–orbit coupling, which lowers free atoms of Tl, Pb, Bi and Po, the cohesive energy is too high.", "A label such as Se1 counts that element's sites, in the structure's order.", "The formation energy is relative to bcc Cs, fcc Pb, fcc In and trigonal Se.", "Our list of phases has no other structure of this formula, so none was compared."], "caution": "Some of these results are doubtful; see the notes after them.", "values": {"formation_energy_eV_per_atom": -0.936, "energy_above_hull_meV_per_atom": 59, "cohesive_energy_eV_per_atom": 3.38, "band_gap_eV": 1.14, "gap_is_direct": false, "least_direct_gap_eV": 1.57, "density_g_per_cm3": 5.63, "volume_Å3_per_atom": 33.99, "magnetic_order": "none", "formation_energy_with_spin_orbit_eV_per_atom": -0.898, "band_gap_with_spin_orbit_eV": 1.12, "least_direct_gap_with_spin_orbit_eV": 1.52, "dimensions_of_bonding": 3, "is_polar": false, "nearest_neighbours_Å": {"In–Se": 2.55, "Pb–Se": 3.07, "Cs–Se": 3.63}, "neighbours": {"Cs": "8 Se (2 at 3.63, 4 at 3.75 and 2 at 4.08 Å) and 2 In at 4.08 Å", "Pb": "6 Se (2 at 3.07 and 4 at 3.09 Å) [PbSe₆ octahedron]", "In": "4 Se (2 at 2.55 and 2 at 2.71 Å) [InSe₄ tetrahedron, angles 106 to 118°]", "Se1": "2 In at 2.71 Å (106° apart), 2 Pb at 3.07 Å and 2 Cs at 3.63 Å", "Se2": "1 In at 2.55 Å, 2 Pb at 3.09 Å and 3 Cs (2 at 3.75 and 1 at 4.08 Å)"}, "shortest_distances_of_other_pairs_Å": {"Pb–In": 3.73}, "lowest_mixture_of_other_formulas": [{"formula": "CsInSe2", "space_group": "C2/c", "share_of_atoms": 0.667, "formation_energy_eV_per_atom": -1.158, "structure_is_from": "the Materials Project"}, {"formula": "PbSe", "space_group": "Fm-3m", "share_of_atoms": 0.333, "formation_energy_eV_per_atom": -0.669, "structure_is_from": "the Materials Project"}], "energy_above_that_mixture_meV_per_atom": 59}, "structure": {"cell": {"a": 4.342, "b": 15.983, "c": 11.756}, "sites": [["Cs", "4c", 0, 0.2628, 0.25], ["Pb", "4a", 0, 0, 0], ["In", "4c", 0, 0.5466, 0.25], ["Se", "4c", 0, 0.9448, 0.25], ["Se", "8f", 0, 0.371, 0.5645]], "relaxed_in": "r²SCAN+rVV10", "before_relaxation": {"source": "a calculated one from the Open Quantum Materials Database", "space_group": "Cmcm", "cell": {"a": 4.382, "b": 16.195, "c": 11.871}, "sites": [["Cs", "4c", 0, 0.2643, 0.25], ["Pb", "4a", 0, 0, 0], ["In", "4c", 0, 0.5486, 0.25], ["Se", "4c", 0, 0.9468, 0.25], ["Se", "8f", 0, 0.3704, 0.5638]]}}, "notes_on_the_results": {"notes": ["Through its 6 Se, Pb shares edges with 2 Pb and 4 In, and corners with 2 Pb (Pb–Se–Pb 147°). Through its 4 Se, In shares edges with 4 Pb, and corners with 2 In (In–Se–In 106°). That count leaves out Cs.", "No moments survive from a start with parallel spins.", "The band gap is indirect, from a point near k = (0.22, 0, 0) to Γ. The least direct gap lies at Γ. Here k is in the reciprocal axes of the conventional cell.", "Spin–orbit coupling narrows the gap in r²SCAN+rVV10 little, if at all. In our tests on such compounds of Pb, Bi or Po, that gap was typically 20 to 30% narrower than HSE06's, which may itself be too wide."], "on_the_method": {"known_error": "On compounds with a large volume per atom in our tests, it missed measured formation enthalpies by 0.06 eV per atom and volumes by 1.7% on average. Its competing phases and elements may have used any of our builds. Put on one zero, their energies agreed within 0.13 meV per atom in nine of ten, but about one magnetic run in fifty ended in another state."}}, "run_times": {"relaxation_and_ground_state": ["The learned potential PET-MAD, first guess at the structure, which DFT may not use (12 atoms): 11 s on 4 vCPUs (AMD EPYC).", "r²SCAN+rVV10 single point, 3 runs (12 atoms): from 10 s (20 k-points) to 34 s (120 k-points) on 4 vCPUs (Intel Xeon), summing to 58 s.", "r²SCAN+rVV10 relaxation (12 atoms, 24 k-points, 7 steps): 22 s on 4 vCPUs (Intel Xeon).", "r²SCAN+rVV10 single point with band energies (12 atoms, 24 k-points, bands at 50 k-points): 12 s on 16 vCPUs (Intel Xeon).", "r²SCAN+rVV10 single point with band energies, 2 runs (12 atoms, 24 k-points): 8 s (bands at 7 k-points) and 43 s (bands at 24 k-points) on 4 vCPUs (Intel Xeon).", "r²SCAN+rVV10+SOC single point with band energies (12 atoms, 20 k-points, bands at 11 k-points): 20 s on 16 vCPUs (Intel Xeon).", "Together these used 18 vCPU-minutes."]}}